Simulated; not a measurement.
{"formula": "BaMg30CrO32", "space_group": "P4/mmm", "property": "relaxed structure and formation energy", "method": {"name": "r²SCAN+U (U = 1 eV on Cr)", "program": "dft", "known_error": "On oxides and halides with a U in our tests, it missed measured formation enthalpies by 0.03 eV per atom and volumes by 1% on average. Its competing phases and elements may have used any of our builds. Put on one zero, their energies agreed within 0.13 meV per atom in nine of ten, but about one magnetic run in fifty ended in another state."}, "notes": ["A learned potential took the relaxation's first steps, and DFT finished it. No distortion of lower symmetry was looked for, except any that an order of spins or orbitals brings, so the crystal may be unstable against one.", "The hull is built from a list of measured and predicted phases of these elements, in the same method. Most of those were relaxed by a learned potential and then loosely by DFT, which in a few left the potential's cell as it was.", "The energies of the metals with a U, and of O₂, F₂ and Cl₂, each have a shift that is fitted to measured formation enthalpies.", "A label such as Mg1 counts that element's sites, in the structure's order.", "The formation energy is relative to bcc Ba, hcp Mg, Cr's fitted energy and O₂'s fitted energy.", "In our tests on oxides, the gap in r²SCAN with a U missed measured ones by 0.5 eV on average, and was about as often too wide as too narrow.", "r²SCAN+U can choose the wrong magnetic order, or give one to a crystal that really has none."], "caution": "Some of these results are doubtful; see the notes after them.", "structure": {"cell": {"a": 8.53, "c": 8.614}, "sites": [["Ba", "1a", 0, 0, 0], ["Mg", "1b", 0, 0, 0.5], ["Mg", "1d", 0.5, 0.5, 0.5], ["Mg", "2e", 0, 0.5, 0.5], ["Mg", "2f", 0, 0.5, 0], ["Mg", "4j", 0.2566, 0.2566, 0], ["Mg", "4k", 0.2506, 0.2506, 0.5], ["Mg", "8s", 0.2572, 0, 0.2578], ["Mg", "8t", 0.2517, 0.5, 0.2532], ["Cr", "1c", 0.5, 0.5, 0], ["O", "2g", 0, 0, 0.2784], ["O", "2h", 0.5, 0.5, 0.2674], ["O", "4i", 0, 0.5, 0.2552], ["O", "4l", 0.2787, 0, 0], ["O", "4m", 0.2549, 0, 0.5], ["O", "4n", 0.2554, 0.5, 0], ["O", "4o", 0.2485, 0.5, 0.5], ["O", "8r", 0.2497, 0.2497, 0.2493]], "relaxed_in": "r²SCAN+U (U = 1 eV on Cr)", "before_relaxation": {"source": "a calculated one from the Materials Project", "space_group": "P4/mmm", "cell": {"a": 8.645, "c": 8.724}, "sites": [["Ba", "1a", 0, 0, 0], ["Mg", "1b", 0, 0, 0.5], ["Mg", "1d", 0.5, 0.5, 0.5], ["Mg", "2e", 0, 0.5, 0.5], ["Mg", "2f", 0, 0.5, 0], ["Mg", "4j", 0.2569, 0.2569, 0], ["Mg", "4k", 0.2507, 0.2507, 0.5], ["Mg", "8s", 0.2576, 0, 0.2581], ["Mg", "8t", 0.2514, 0.5, 0.2533], ["Cr", "1c", 0.5, 0.5, 0], ["O", "2g", 0, 0, 0.2788], ["O", "2h", 0.5, 0.5, 0.2667], ["O", "4i", 0, 0.5, 0.2556], ["O", "4l", 0.279, 0, 0], ["O", "4m", 0.2552, 0, 0.5], ["O", "4n", 0.2543, 0.5, 0], ["O", "4o", 0.2486, 0.5, 0.5], ["O", "8r", 0.2499, 0.2499, 0.2494]]}}, "values": {"formation_energy_eV_per_atom": -2.91, "energy_above_hull_meV_per_atom": 102, "band_gap_eV": 1.53, "density_g_per_cm3": 3.79, "volume_Å3_per_atom": 9.79, "magnetic_order": "ferromagnetic", "kind_of_order_is_decided_in_this_method": false, "net_moment_μB_per_formula_unit": 4.0, "dimensions_of_bonding": 3, "is_polar": false, "nearest_neighbours_Å": {"Mg–O": 1.89, "Cr–O": 2.09, "Ba–O": 2.38}, "neighbours": {"Ba": "6 O (4 at 2.38 and 2 at 2.40 Å) [BaO₆ octahedron]", "Mg1 and Mg4": "6 O (2 at 1.89 to 1.91 and 4 at 2.17 to 2.20 Å, the nearest two 180° apart) [MgO₆ octahedron, uneven bonds]", "Mg2 and Mg3": "6 O at 2.00 to 2.15 Å [MgO₆ octahedron]", "Mg5, Mg6, Mg7 and Mg8": "6 O at 2.07 to 2.23 Å [MgO₆ octahedron, angles 85 to 100°]", "Cr": "6 O (4 at 2.09 and 2 at 2.30 Å) [CrO₆ octahedron, uneven bonds]", "O1 and O4": "5 Mg (1 at 1.89 to 1.91 and 4 at 2.20 to 2.23 Å) and 1 Ba at 2.38 to 2.40 Å", "O2": "5 Mg (1 at 2.00 and 4 at 2.12 Å) and 1 Cr at 2.30 Å", "O3, O5, O7 and O8": "6 Mg at 2.07 to 2.20 Å", "O6": "5 Mg (2 at 2.08 and 3 at 2.18 Å) and 1 Cr at 2.09 Å"}, "shortest_distances_of_other_pairs_Å": {"Mg–Cr": 2.94, "Mg–Mg": 2.94, "Ba–Mg": 3.1}, "lowest_mixture_of_other_formulas": [{"formula": "MgO", "space_group": "Fm-3m", "share_of_atoms": 0.938, "formation_energy_eV_per_atom": -3.047, "structure_is_from": "the Materials Project"}, {"formula": "Ba3Cr2O6", "space_group": "R-3c", "share_of_atoms": 0.057, "formation_energy_eV_per_atom": -2.703, "structure_is_by_analogy": true}, {"formula": "Cr", "share_of_atoms": 0.005}], "energy_above_that_mixture_meV_per_atom": 102}, "notes_on_the_results": {"notes": ["Another state ties with parallel spins, which are shown by convention.", "Through its 6 O, Ba shares edges with 12 Mg, and corners with 6 Mg. Through its 6 O, each Mg shares edges with 0 to 1 Ba, 10 to 12 Mg and 0 to 1 Cr, and corners with 0 to 2 Ba, 2 to 6 Mg (Mg–O–Mg 170 to 180°) and 0 to 2 Cr. Through its 6 O, Cr shares edges with 12 Mg, and corners with 6 Mg.", "No other structure of this formula was found to lie lower.", "The lowest calculated mixture of competing phases rests on the fitted energy of Cr, with which that metal's compounds are usually off by 0.1 eV for each of its atoms, and seldom by over 0.3. Alloys and other metal-rich compounds of Cr are left out in r²SCAN+U, and one of them might lower the mixture.", "The magnetic order is undecided, since the lowest states are too close to rank with confidence. The spins lie 8.5 Å or more apart and hardly couple, so they would be paramagnetic at all but the lowest temperatures.", "Occupations of the d shells' natural orbitals, out of 1 for each spin, with U = 1 eV on Cr: Cr, majority 1.00 × 3, 0.98, 0.23 and minority 0.17, 0.11, 0.07, 0.06 × 2.", "The electrons with a U may settle in several states, and this is the lowest that a search found in this cell.", "Whether the band gap is direct is left open, since the calculated cell is nearly 32 copies of a smaller one, whose bands it folds together."]}, "run_times": {"relaxation_and_ground_state": ["The learned potential PET-OMat, first guess at the structure, which DFT may not use (64 atoms): 8 s on 4 vCPUs (Intel Xeon).", "r²SCAN+U single point, 14 runs (spin-polarised): from 16 s (64 atoms, 3×3×3 k-mesh, light settings) to 2.7 min (128 atoms, 54 k-points) on 16 vCPUs (Intel Xeon), summing to 10 min.", "r²SCAN+U search for the lowest filling of the orbitals, 2 runs (64 atoms, 4 k-points, spin-polarised, light settings): 62 to 85 s each on 4 vCPUs (Intel Xeon).", "r²SCAN+U relaxation (64 atoms, 3×3×3 k-mesh, spin-polarised, 6 steps): 46 s on 16 vCPUs (Intel Xeon).", "r²SCAN+U single point with band energies, 3 runs (64 atoms, 108 k-points, spin-polarised): from 77 s (bands at 18 k-points) to 2.6 min (bands at 53 k-points) on 16 vCPUs (Intel Xeon), summing to 5.3 min.", "Together these used 4.5 vCPU-hours."]}}